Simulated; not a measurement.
{"film": "amorphous In–Zn oxide (In:Zn = 1:1)", "defect": "one added H", "method": "Plane-wave PAW DFT in VASP 6.6.1, with the potentials In_d, Ga_d_GW, Zn, O and H, at 450 eV, in a periodic amorphous cell of about 72 metal atoms, made self-consistent at the one k-point (¼, ¼, ¼). Each run begins with a rough one in PBEsol, which in a charged cell gives a BRMIX warning, as it starts from neutral atoms. Every run is a single point at a structure that r²SCAN relaxed in our DFT code, in a cell that a learned potential had quenched. A defect's structure is a minimum from a search about one site. It needn't be the lowest there, nor its charge the stable one. The cell has one defect for about 100 O, and a uniform background cancels any charge. Its O are matched to the perfect film's by the least movement, which also names any vacant site, and a distance from the defect is from the nearest of that site and its H. r²SCAN and LAK are meta-GGAs, and HSE06 is a screened hybrid. A shift is a core electron's binding energy, as XPS sees it, less its element's mean in the perfect cell. An initial-state shift has no hole, and is that of the depth of r²SCAN's 1s level, for the metals too. A shift with the hole comes from the cost in total energy of taking an electron from one atom's O 1s, In 3d, Ga 2p or Zn 2p shell and out of the cell, while the valence electrons relax, without spin, and the atoms and the other core electrons are held. That cost less the 1s level's depth is set against its mean over eight O, or two atoms of that metal, drawn at random from the perfect cell, and the difference is added to the initial-state shift. A defect's cell is aligned with the perfect one on the levels of the half of the atoms that lie furthest from the defect. The atoms described are any hydroxyl's O, the nearest metal to any H on metal and, where electrons are trapped, the nearby metal or pair of metals whose spheres gain most s electrons in r²SCAN. Beside an H, those must also match the metals that hold the electrons in our DFT code. If that leaves no O or no metal, the most changed one is added, which is that within 4 Å whose 1s level the defect moves most, up or down. In, Ga and Zn count as bonded to O within 2.65, 2.35 and 2.5 Å, and to H within 2.45, 2.2 and 2.25, and H to O within 1.3.", "film's_making": "The film is modelled by 7 cubic, periodic and stoichiometric cells of 162 atoms, with no surface and no hydrogen of their own. A learned potential cooled each from a melt, at 10 K/ps from 1,900 to 700 K, at no pressure. 5 more of this film's cells were dropped for beginning to crystallise. r²SCAN relaxed the cells to zero pressure, though a cube keeps a shear stress of about 1 GPa, and aged them: it put a vacancy (neutral, and +2) or a proton at each O, or a hydride beside each metal atom, relaxed, undid that and relaxed again, and kept any form that was over 0.04 eV lower with no O–O or metal–metal bond. A wider search can still find lower ones. A sputtered or ALD film isn't made so, and its structure may differ.", "known_errors": "An initial-state shift can have the wrong sign beside a defect: in our first 450 or so defects, r²SCAN's hole added 0.4 to 1.0 eV at a hydroxyl, and took 0.3 to 1.0 eV from a metal with trapped electrons, 0.2 ± 0.1 from a hydride's metal and 0.1 ± 0.2 from an O beside a vacancy. Beside a charged defect that was alone, with no free carriers, the shifts would be roughly 0.2 eV higher for each positive charge and lower for each negative one, which can be 100% of them, and that isn't added. The few drawn atoms leave the zero of the shifts with a hole unsure by about 0.04 eV, or 8% of a shift of 0.5 eV. In five defects' cells, a cutoff of 600 eV or four k-points moved r²SCAN's shifts by at most 0.01 eV, or 2% of their mean size. Between gases, such shifts were within about 5% of those of PySCF with all electrons, though each metal had only two or three gases. No larger cell was tried, and no second code has repeated a film.", "lab_check": "Against hydroxyls' measured O 1s shifts in eight crystalline hydroxides and oxyhydroxides, r²SCAN's were 14% (0.16 eV) off on average, mostly too small, which passes our bar of 25%. LAK's and HSE06's were 12% off. In amorphous InGaZnO₄, ZnGa₂O₄ and ZnAl₂O₄, seven separations of O 1s from a metal's line, less the same in that metal's own oxide, were 92% (0.23 eV) off in r²SCAN, which misses that bar, though the sources themselves scatter by 0.1 to 0.3 eV. The shifts of metal–metal bonds in GaSe and InSe had the right sign and were 33% too small, but are too few for a test. No shift at a vacancy or a hydride was checked.", "series": "XPS shifts: added H atoms in amorphous In–Zn oxide (In:Zn = 1:1)", "cell": {"name": "cell 5, site 148", "atoms_with_no_defect": "In36 Zn36 O90", "side_Å": 12.79, "film's_density_g/cm³": 6.32}, "charge": "+1", "hydrogen_is": "a hydroxyl", "atoms_within_4_Å_of_the_defect_or_described_below,_by_their_numbers_in_this_cell,_xyz_in_Å": "H 162: 0.00 0.00 0.00; O 78: 0.90 -0.36 -0.09; O 106: -0.04 2.09 -0.37; O 76: -2.19 -0.32 -0.76; In 23: 2.02 1.57 0.05; In 9: 1.06 -2.01 1.25; In 1: 0.40 0.39 -2.70; Zn 49: -1.51 -2.02 -1.33; O 75: -0.80 -2.86 0.44; Zn 61: -1.54 2.62 0.63; O 109: -0.15 -1.57 -2.75; O 122: 2.08 1.47 -2.12; Zn 40: -2.47 1.24 -1.84; O 129: 0.72 -1.15 3.14; O 142: 2.58 1.40 2.06; O 144: -0.96 1.96 -2.97; O 148: 2.07 -3.12 -0.44; Zn 62: -2.18 -2.58 1.81; Zn 69: -2.68 0.70 2.81; O 93: 3.29 -1.63 1.48; In 19: 0.47 3.39 -1.99", "atoms": [{"line": "O 1s of atom 78", "is": "a hydroxyl's O", "neighbours_(and_how_many_O_each_metal_has)": "In at 2.13 Å (6 O), In at 2.24 Å (6 O); H at 0.975 Å", "from_the_defect_Å": 0.98, "in_the_perfect_film": "In at 2.08 Å (6 O), In at 2.15 Å (6 O), In at 2.17 Å (6 O), In at 2.59 Å (6 O)", "moved_from_there_Å": 0.54, "initial-state_shift_in_r²SCAN_eV": 0.68, "of_which_the_change_from_the_perfect_film_eV": 1.11, "shift_with_the_hole_eV": {"r²SCAN": 1.49, "LAK": 1.66, "HSE06": 1.51}}, {"line": "In 3d of atom 1", "is": "the most changed metal within 4 Å", "neighbours": "O at 2.04, 2.08, 2.09 and 2.16 Å; nearest metal Zn at 3.06 Å", "from_the_defect_Å": 2.76, "in_the_perfect_film": "O at 2.08, 2.15, 2.21, 2.22, 2.24 and 2.47 Å; nearest metal Zn at 2.90 Å", "moved_from_there_Å": 0.95, "initial-state_shift_in_r²SCAN_eV": 0.45, "of_which_the_change_from_the_perfect_film_eV": 0.34, "shift_with_the_hole_eV": {"r²SCAN": 0.49, "LAK": 0.47, "HSE06": 0.5}}], "other_atoms_within_4_Å": {"columns": "the atom (and its neighbours), its distance from the defect in Å, its initial-state shift in r²SCAN, and the change in that from the perfect film, in eV", "rows": ["O 106 (In2Zn, was In3Zn) 2.12 -0.35 -0.26", "O 76 (InZn2, was In2Zn2) 2.34 -0.24 -0.30", "In 23 (6 O) 2.56 0.16 0.18", "In 9 (6 O) 2.59 -0.07 0.04", "Zn 49 (4 O) 2.85 -0.05 -0.23", "O 75 (InZn3) 3.00 0.36 -0.08", "Zn 61 (4 O) 3.10 0.04 -0.08", "O 109 (In2Zn2) 3.17 0.51 0.23", "O 122 (In4) 3.31 0.12 0.29", "Zn 40 (4 O) 3.32 -0.16 -0.10", "O 129 (InZn2) 3.42 -0.04 0.00", "O 142 (In2Zn2) 3.58 0.01 0.10", "O 144 (In3Zn) 3.69 0.40 0.39", "O 148 (In4) 3.77 0.29 0.23", "Zn 62 (4 O) 3.83 0.08 -0.10", "Zn 69 (4 O) 3.94 -0.34 -0.03", "O 93 (In3Zn) 3.96 0.03 0.22", "In 19 (6 O) 3.96 0.58 0.09"]}, "initial-state_shifts_in_r²SCAN_of_the_cell's_89_O_other_than_a_hydroxyl's": {"mean_change_from_the_perfect_film_of_the_10_within_4_Å_eV": 0.08, "greatest_eV": {"here": 0.64, "at_the_same_sites_in_the_perfect_film": 0.54}, "number_over_+0.8_eV": {"here": 0, "at_the_same_sites_in_the_perfect_film": 0}}, "rough_addition_to_the_shifts_beside_the_defect_if_it_were_alone,_with_no_background_or_free_carriers,_as_a_point_charge_in_the_film's_calculated_static_permittivity_eV": 0.18, "mean_seconds_for_one_hole_on_16_vCPUs,_with_the_last_two_starting_from_r²SCAN's_orbitals": {"the start in PBEsol": 248, "r²SCAN": 548, "LAK": 536, "HSE06": 2747}, "run_times": ["r²SCAN ground state, with core levels and field gradients, in VASP, 2 runs (162 to 163 atoms): 397 to 1,143 s each on 16 vCPUs (AMD EPYC).", "single points with a core hole in r²SCAN, then LAK, then HSE06, in VASP, 2 runs (163 atoms): 3,898 to 4,263 s each on 16 vCPUs (AMD EPYC).", "LAK ground state, with core levels and field gradients, in VASP (163 atoms): 1,013 s on 16 vCPUs (AMD EPYC).", "HSE06 ground state, with core levels and field gradients, in VASP (163 atoms): 2,801 s on 16 vCPUs (AMD EPYC)."]}